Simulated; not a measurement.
{"material": "NbPd₃ on β-Ga₂O₃(100)", "family": "contacts to zinc oxide and gallium oxide", "design": {"semiconductor": "beta-Ga2O3", "face": "(100)", "contact": "NbPd3"}, "name": "NbPd₃ on β-Ga₂O₃(100)", "semiconductor": "beta-Ga2O3", "semiconductor_face": "(100)", "contact": "NbPd3", "contact_structure": "relaxed from COD 1538101", "contact_space_group": "I4/mmm", "spin": "none, so any magnetic order is left out", "terminating_element": null, "segregated_element": null, "method": "Periodic cells of alternating semiconductor and contact, each with two interfaces and its own orientation of the contact, which takes the strain. The learned potential PET-MAD chose each cell's endings and arrangement. The DFT code then relaxed all but the semiconductor's middle in r²SCAN (PAW, 480 eV). A barrier joins r²SCAN's Fermi level to the bulk's HSE06 band edges through the electrostatic potential in that middle. It and the interface energy are means of the cell's two interfaces. The interface energy is against the bulk semiconductor and the strained contact, whose strain energy is the learned potential's, at the chemical potentials given, which are in the middle of any range that is left free, and against the pure element for any added atoms. That with no reservoir has each cell at the potentials that favour it least, of those that the two crystals allow. A relaxation has settled once its forces are under 0.12 eV/Å and the next step promises under 0.03 eV, or once they are under 0.35 eV/Å and two steps have gained under 0.03 eV.", "check_against_measurements": {"summary": "This method failed its comparison with measurements on such contacts. Against published electron barriers of 28 contacts on ZnO and β-Ga₂O₃, it was 0.57 eV off (root mean square), and 0.28 eV too low on average. The difference between two contacts was 0.75 eV off, which is worse than the 0.25 eV of predicting none, as it makes barriers vary with the metal far more than measured ones do. Compounds and interface energies are unchecked. That comparison came before the search was made to favour stoichiometric faces, and a rerun of most of its cases was still worse than predicting none. The calculated gaps of ZnO and β-Ga₂O₃ are only 2.50 and 4.19 eV, against a measured 3.35 (as quoted in Allen's thesis, University of Canterbury, 2008) and 4.88 (as quoted by Mock et al., Physical Review B 96, 245205, 2017), so hole barriers are probably too low. So these values are this method's, and aren't known to be a real contact's.", "properties": {}}, "notes": ["every interface is clean and at 0 K; the search lets the outer 3 to 4 Å of each crystal mix, which for a reactive metal can take up most or all of the contact, as that may be only 11 Å thick", "the search is short and can miss the lowest arrangement, and the barriers have no image lowering or band bending", "the k-mesh is shifted to leave out the zone's centre, so states at a band's very edge aren't sampled; a negative barrier means that the Fermi level lies in the band, and its size is rough", "in choosing the cells, any more or less O than a stoichiometric face has was priced at whichever end of the semiconductor's range of chemical potentials favours it least"], "caution": "Some of these results are doubtful; see the notes after them.", "electron_barrier_eV": 0.75, "hole_barrier_eV": 3.44, "hse06_band_gap_eV": 4.19, "interface_energy_J_per_m2": 0.42, "interface_energy_with_no_reservoir_J_per_m2": 0.95, "values_are": "means over the cells", "cells_without_a_result": 0, "barrier_standard_error_eV": 0.27, "barrier_standard_error_is": "from the 0.27 eV by which such a contact's cells usually scatter", "chemical_potentials_against_the_elements_eV": {"Ga": -2.61, "O": -1.74, "Nb": -0.89, "Pd": -0.3}, "cells": [{"contact_face": "(112)", "contact_strains_percent": [5.3, -6.4], "area_angstrom2": 52.9, "formula": "Ga55Nb13O84Pd36", "electron_barrier_eV": 0.75, "hole_barrier_eV": 3.44, "interface_energy_J_per_m2": 0.42, "rough_electron_barriers_at_the_semiconductors_upper_and_lower_faces_from_the_field_in_its_middle_eV": [0.57, 0.92], "k_mesh": [6, 4, 1], "largest_force_eV_per_angstrom": 0.137, "relaxation_settled": true, "thickest_mixed_layer_angstrom": 2.9, "contact_atoms": 49, "contact_atoms_over_3.6_angstrom_from_the_semiconductors": 25, "structure_from_the_learned_potential": {"lattice_angstrom": [[0.0, 5.808, 0.0], [-9.115, 0.0, 0.0], [-3.649, -1.959, 42.906]], "species": ["Pd", "Pd", "Pd", "Pd", "Nb", "Nb", "Pd", "Pd", "Pd", "Pd", "Pd", "Pd", "Pd", "Ga", "Pd", "Nb", "Ga", "O", "O", "Ga", "Nb", "O", "O", "Ga", "O", "O", "O", "O", "O", "O", "O", "Ga", "Ga", "O", "Ga", "Ga", "Ga", "Ga", "O", "O", "O", "O", "O", "O", "Ga", "Ga", "Ga", "Ga", "Ga", "Ga", "O", "O", "O", "O", "O", "O", "O", "O", "O", "O", "O", "O", "Ga", "Ga", "Ga", "Ga", "Ga", "Ga", "O", "O", "O", "O", "O", "O", "Ga", "Ga", "Ga", "Ga", "Ga", "Ga", "O", "O", "O", "O", "O", "O", "O", "O", "O", "O", "O", "O", "Ga", "Ga", "Ga", "Ga", "Ga", "Ga", "O", "O", "O", "O", "O", "O", "Ga", "Ga", "Ga", "Ga", "Ga", "Ga", "O", "O", "O", "O", "O", "O", "O", "O", "O", "O", "O", "O", "Ga", "Ga", "Ga", "Ga", "Ga", "Ga", "O", "O", "O", "O", "O", "O", "Ga", "Ga", "Ga", "Ga", "Ga", "O", "O", "Ga", "O", "O", "O", "O", "O", "O", "O", "O", "O", "Nb", "Nb", "Ga", "Ga", "O", "Nb", "Pd", "Pd", "Pd", "Pd", "Pd", "Pd", "Ga", "Pd", "Pd", "Pd", "Nb", "Pd", "Pd", "Nb", "Pd", "Pd", "Pd", "Nb", "Nb", "Pd", "Pd", "Pd", "Pd", "Pd", "Pd", "Nb", "Nb", "Pd", "Pd", "Pd", "Pd"], "cartesian_positions_angstrom": [[-5.683, 0.266, -18.267], [-1.133, 0.232, -18.204], [-3.391, 1.73, -18.22], [-7.976, 1.717, -18.231], [-5.693, 3.182, -18.148], [-1.098, 3.198, -18.138], [-3.423, 4.589, -18.183], [-7.949, 4.619, -18.172], [-6.436, 1.571, -16.018], [-1.794, 1.635, -15.966], [-1.88, 4.588, -15.938], [-8.656, 3.153, -15.913], [-6.285, 4.603, -15.913], [-4.121, 0.344, -15.878], [-4.141, 3.053, -15.829], [-8.707, 0.149, -15.546], [-1.403, 3.033, -13.922], [-3.619, 0.051, -13.904], [-8.641, -0.005, -13.73], [-6.56, 1.435, -13.676], [-4.48, 4.406, -13.278], [-3.009, 3.19, -12.912], [-6.147, 5.597, -12.915], [-7.664, 4.397, -12.82], [-9.029, 3.104, -12.839], [-6.179, 3.029, -12.797], [-4.511, 4.349, -11.162], [-1.532, 1.537, -10.995], [-7.616, 4.283, -10.933], [-4.538, 1.691, -10.958], [-7.606, 1.613, -10.958], [-2.966, 2.847, -10.844], [-0.076, 2.809, -10.841], [-1.516, 4.147, -10.862], [-6.09, 2.812, -10.782], [-4.541, 0.079, -10.051], [-1.524, -0.04, -10.017], [-7.6, 0.069, -9.94], [-6.04, 0.05, -8.998], [-3.056, 0.025, -8.994], [-0.014, 0.046, -8.964], [-3.055, 2.899, -8.9], [-6.072, 2.958, -8.896], [-9.102, 2.875, -8.896], [-1.521, 2.922, -7.87], [-7.601, 2.935, -7.836], [-4.55, 2.932, -7.834], [-3.039, 5.739, -7.041], [-6.067, 5.747, -7.028], [-0.011, 5.743, -7.028], [-1.523, 4.527, -6.982], [-7.59, 4.548, -6.983], [-4.559, 4.534, -6.955], [-1.527, 1.339, -6.883], [-7.582, 1.343, -6.886], [-4.562, 1.34, -6.88], [-3.036, 0.154, -5.055], [0.001, 0.154, -5.055], [-6.078, 0.156, -5.048], [-3.038, 2.77, -4.931], [0.0, 2.77, -4.931], [-6.076, 2.77, -4.931], [-1.519, 1.561, -4.864], [-7.596, 1.561, -4.864], [-4.557, 1.561, -4.864], [-3.038, 4.38, -4.054], [0.0, 4.38, -4.054], [-6.076, 4.38, -4.054], [-1.519, 4.423, -3.02], [-7.596, 4.423, -3.02], [-4.557, 4.423, -3.02], [-1.519, 1.426, -2.931], [-7.596, 1.426, -2.931], [-4.557, 1.426, -2.931], [0.0, 1.469, -1.897], [-6.076, 1.469, -1.897], [-3.038, 1.469, -1.897], [-1.519, 4.288, -1.087], [-7.596, 4.288, -1.087], [-4.557, 4.288, -1.087], [0.0, 3.079, -1.02], [-6.076, 3.079, -1.02], [-3.038, 3.079, -1.02], [0.0, 5.69, -0.913], [-6.076, 5.69, -0.913], [-3.038, 5.69, -0.913], [-1.519, 4.504, 0.913], [-7.596, 4.504, 0.913], [-4.557, 4.504, 0.913], [-1.519, 1.308, 1.02], [-7.596, 1.308, 1.02], [-4.557, 1.308, 1.02], [0.0, 0.099, 1.087], [-6.076, 0.099, 1.087], [-3.038, 0.099, 1.087], [-1.519, 2.918, 1.897], [-7.596, 2.918, 1.897], [-4.557, 2.918, 1.897], [0.0, 2.961, 2.931], [-6.076, 2.961, 2.931], [-3.038, 2.961, 2.931], [0.0, 5.772, 3.02], [-6.076, 5.772, 3.02], [-3.038, 5.772, 3.02], [-7.596, 0.006, 4.054], [-4.557, 0.006, 4.054], [-1.519, 0.006, 4.054], [0.0, 2.826, 4.864], [-6.076, 2.826, 4.864], [-3.038, 2.826, 4.864], [-7.596, 1.616, 4.931], [-4.557, 1.616, 4.931], [-1.519, 1.616, 4.931], [-7.586, 4.233, 5.069], [-4.566, 4.234, 5.071], [-1.52, 4.231, 5.065], [-9.111, 3.048, 6.883], [-3.039, 3.048, 6.898], [-6.08, 3.04, 6.918], [-3.029, 5.632, 6.997], [-9.109, 5.65, 6.986], [-6.092, 5.643, 7.04], [-4.563, 4.445, 7.036], [-1.506, 4.44, 7.042], [-7.605, 4.436, 7.051], [-3.048, 1.448, 7.813], [-9.096, 1.457, 7.823], [-6.094, 1.457, 7.879], [-1.515, 1.488, 8.847], [-4.547, 1.419, 8.899], [-7.62, 1.515, 8.931], [-4.541, 4.334, 9.004], [-1.468, 4.326, 9.032], [-7.644, 4.328, 9.04], [-6.082, 4.332, 9.991], [-3.014, 4.269, 9.991], [-9.11, 4.478, 10.126], [-1.509, 1.504, 10.723], [-4.56, 1.496, 10.795], [-6.06, 2.735, 10.91], [-3.003, 2.657, 10.907], [-7.607, 1.541, 10.864], [-6.145, 0.117, 10.965], [-0.041, 0.324, 10.971], [-2.967, 0.058, 11.04], [-0.049, 2.869, 11.231], [-7.693, 4.553, 12.684], [-4.763, 4.383, 12.625], [-4.603, 1.194, 12.738], [-1.711, 4.217, 12.922], [-7.162, 1.57, 12.918], [-6.31, 5.661, 13.147], [-3.087, 5.388, 13.116], [-9.114, 3.391, 13.218], [-5.491, 2.736, 13.476], [-1.928, 1.146, 13.524], [-1.749, 1.315, 15.398], [-6.358, 4.134, 15.486], [-8.605, 2.638, 15.538], [-1.796, 4.104, 15.545], [-4.101, 5.64, 15.566], [-8.633, 5.6, 15.599], [-4.137, 2.632, 15.63], [-6.397, 1.159, 15.859], [-2.49, 5.579, 17.82], [-2.51, 2.658, 17.848], [-7.059, 2.696, 17.881], [-0.252, 4.104, 17.804], [-7.073, 5.502, 17.917], [-0.199, 1.219, 17.848], [-4.768, 4.114, 17.85], [-4.778, 1.187, 17.944], [-7.831, 4.092, 20.147], [-3.257, 4.123, 20.12], [-3.264, 1.187, 20.133], [-7.813, 1.221, 20.154], [-5.557, 5.558, 20.185], [-0.975, 5.575, 20.122], [-5.538, 2.658, 20.174], [-0.992, 2.64, 20.134], [-6.297, 1.218, 22.46], [-1.747, 1.204, 22.428], [-1.734, 4.123, 22.444], [-6.308, 4.086, 22.453], [-4.006, 2.672, 22.434], [-8.581, 2.656, 22.417], [-4.029, 5.547, 22.43], [-8.569, 5.565, 22.404]]}, "structure_relaxed_in_r2scan": {"lattice_angstrom": [[0.0, 5.808, 0.0], [-9.115, 0.0, 0.0], [-3.611, -1.91, 43.041]], "species": ["Pd", "Pd", "Pd", "Pd", "Nb", "Nb", "Pd", "Pd", "Pd", "Pd", "Pd", "Pd", "Pd", "Ga", "Pd", "Nb", "Ga", "O", "O", "Ga", "Nb", "O", "O", "Ga", "O", "O", "O", "O", "O", "O", "O", "Ga", "Ga", "O", "Ga", "Ga", "Ga", "Ga", "O", "O", "O", "O", "O", "O", "Ga", "Ga", "Ga", "Ga", "Ga", "Ga", "O", "O", "O", "O", "O", "O", "O", "O", "O", "O", "O", "O", "Ga", "Ga", "Ga", "Ga", "Ga", "Ga", "O", "O", "O", "O", "O", "O", "Ga", "Ga", "Ga", "Ga", "Ga", "Ga", "O", "O", "O", "O", "O", "O", "O", "O", "O", "O", "O", "O", "Ga", "Ga", "Ga", "Ga", "Ga", "Ga", "O", "O", "O", "O", "O", "O", "Ga", "Ga", "Ga", "Ga", "Ga", "Ga", "O", "O", "O", "O", "O", "O", "O", "O", "O", "O", "O", "O", "Ga", "Ga", "Ga", "Ga", "Ga", "Ga", "O", "O", "O", "O", "O", "O", "Ga", "Ga", "Ga", "Ga", "Ga", "O", "O", "Ga", "O", "O", "O", "O", "O", "O", "O", "O", "O", "Nb", "Nb", "Ga", "Ga", "O", "Nb", "Pd", "Pd", "Pd", "Pd", "Pd", "Pd", "Ga", "Pd", "Pd", "Pd", "Nb", "Pd", "Pd", "Nb", "Pd", "Pd", "Pd", "Nb", "Nb", "Pd", "Pd", "Pd", "Pd", "Pd", "Pd", "Nb", "Nb", "Pd", "Pd", "Pd", "Pd"], "cartesian_positions_angstrom": [[-5.786, 0.113, -18.316], [-1.237, 0.191, -18.214], [-3.524, 1.626, -18.14], [-8.025, 1.599, -18.259], [-5.767, 3.117, -18.136], [-1.169, 3.007, -18.143], [-3.476, 4.491, -18.178], [-8.095, 4.54, -18.129], [-6.428, 1.476, -16.081], [-1.894, 1.534, -15.916], [-1.853, 4.496, -15.975], [-8.713, 2.952, -15.915], [-6.396, 4.5, -15.926], [-4.186, 0.147, -16.012], [-4.192, 3.028, -15.728], [-8.724, 0.155, -15.678], [-1.367, 3.038, -13.946], [-3.604, 0.018, -13.994], [-8.583, -0.141, -13.872], [-6.34, 1.452, -13.76], [-4.449, 4.427, -13.266], [-2.984, 3.184, -12.904], [-6.091, 5.606, -12.909], [-7.636, 4.381, -12.846], [-9.036, 3.104, -12.798], [-6.158, 3.027, -12.771], [-4.502, 4.32, -11.12], [-1.532, 1.547, -10.959], [-7.61, 4.303, -10.938], [-4.536, 1.674, -10.939], [-7.607, 1.64, -10.899], [-2.971, 2.85, -10.852], [-0.073, 2.828, -10.849], [-1.529, 4.155, -10.826], [-6.08, 2.817, -10.786], [-4.542, 0.064, -10.037], [-1.525, -0.029, -10.0], [-7.6, 0.074, -9.942], [-6.044, 0.04, -8.977], [-3.058, 0.017, -8.968], [-0.01, 0.043, -8.944], [-3.052, 2.905, -8.886], [-6.066, 2.956, -8.884], [-9.101, 2.887, -8.882], [-1.519, 2.926, -7.87], [-7.597, 2.934, -7.843], [-4.546, 2.932, -7.833], [-3.036, 5.739, -7.036], [-6.066, 5.74, -7.028], [-0.006, 5.736, -7.027], [-1.522, 4.524, -6.955], [-7.587, 4.539, -6.956], [-4.554, 4.53, -6.934], [-1.52, 1.338, -6.867], [-7.58, 1.339, -6.872], [-4.565, 1.339, -6.864], [-3.035, 0.16, -5.036], [0.003, 0.16, -5.04], [-6.078, 0.162, -5.032], [-3.038, 2.77, -4.931], [0.0, 2.77, -4.931], [-6.076, 2.77, -4.931], [-1.519, 1.561, -4.864], [-7.596, 1.561, -4.864], [-4.557, 1.561, -4.864], [-3.038, 4.38, -4.054], [0.0, 4.38, -4.054], [-6.076, 4.38, -4.054], [-1.519, 4.423, -3.02], [-7.596, 4.423, -3.02], [-4.557, 4.423, -3.02], [-1.519, 1.426, -2.931], [-7.596, 1.426, -2.931], [-4.557, 1.426, -2.931], [0.0, 1.469, -1.897], [-6.076, 1.469, -1.897], [-3.038, 1.469, -1.897], [-1.519, 4.288, -1.087], [-7.596, 4.288, -1.087], [-4.557, 4.288, -1.087], [0.0, 3.079, -1.02], [-6.076, 3.079, -1.02], [-3.038, 3.079, -1.02], [0.0, 5.69, -0.913], [-6.076, 5.69, -0.913], [-3.038, 5.69, -0.913], [-1.519, 4.504, 0.913], [-7.596, 4.504, 0.913], [-4.557, 4.504, 0.913], [-1.519, 1.308, 1.02], [-7.596, 1.308, 1.02], [-4.557, 1.308, 1.02], [0.0, 0.099, 1.087], [-6.076, 0.099, 1.087], [-3.038, 0.099, 1.087], [-1.519, 2.918, 1.897], [-7.596, 2.918, 1.897], [-4.557, 2.918, 1.897], [0.0, 2.961, 2.931], [-6.076, 2.961, 2.931], [-3.038, 2.961, 2.931], [0.0, 5.772, 3.02], [-6.076, 5.772, 3.02], [-3.038, 5.772, 3.02], [-7.596, 0.006, 4.054], [-4.557, 0.006, 4.054], [-1.519, 0.006, 4.054], [0.0, 2.826, 4.864], [-6.076, 2.826, 4.864], [-3.038, 2.826, 4.864], [-7.596, 1.616, 4.931], [-4.557, 1.616, 4.931], [-1.519, 1.616, 4.931], [-7.586, 4.226, 5.046], [-4.564, 4.225, 5.042], [-1.52, 4.224, 5.04], [-9.109, 3.056, 6.86], [-3.052, 3.053, 6.869], [-6.072, 3.042, 6.885], [-3.042, 5.642, 6.934], [-9.106, 5.662, 6.93], [-6.081, 5.659, 6.973], [-4.565, 4.449, 7.034], [-1.507, 4.455, 7.038], [-7.598, 4.45, 7.049], [-3.06, 1.443, 7.796], [-9.089, 1.457, 7.816], [-6.089, 1.453, 7.873], [-1.527, 1.471, 8.795], [-4.547, 1.415, 8.884], [-7.608, 1.49, 8.897], [-4.545, 4.349, 8.986], [-1.489, 4.372, 8.982], [-7.627, 4.368, 8.99], [-6.09, 4.343, 9.992], [-3.013, 4.284, 9.982], [-9.11, 4.45, 10.096], [-1.454, 1.561, 10.676], [-4.571, 1.5, 10.808], [-6.064, 2.732, 10.872], [-3.001, 2.66, 10.865], [-7.638, 1.57, 10.881], [-6.154, 0.106, 10.982], [-0.051, 0.288, 10.949], [-2.986, 0.071, 11.037], [-0.022, 2.813, 10.973], [-7.682, 4.459, 12.753], [-4.76, 4.357, 12.713], [-4.605, 1.207, 12.734], [-1.692, 4.242, 12.94], [-7.145, 1.535, 12.93], [-6.337, 5.651, 13.211], [-3.109, 5.39, 13.092], [-9.16, 4.031, 13.882], [-5.529, 2.7, 13.562], [-2.017, 1.109, 13.678], [-1.906, 1.171, 15.549], [-6.507, 4.02, 15.554], [-8.805, 2.558, 15.826], [-1.959, 4.097, 15.751], [-4.28, 5.602, 15.628], [-8.75, 5.585, 15.794], [-4.255, 2.554, 15.767], [-6.559, 1.132, 15.992], [-2.66, 5.534, 17.998], [-2.63, 2.565, 18.002], [-7.199, 2.627, 18.063], [-0.408, 4.062, 17.999], [-7.186, 5.429, 18.056], [-0.337, 1.118, 18.08], [-4.887, 4.045, 17.91], [-4.925, 1.132, 18.101], [-7.949, 4.053, 20.322], [-3.364, 4.039, 20.248], [-3.391, 1.15, 20.302], [-7.887, 1.135, 20.3], [-5.649, 5.481, 20.326], [-1.107, 5.516, 20.31], [-5.651, 2.615, 20.33], [-1.091, 2.576, 20.288], [-6.354, 1.132, 22.612], [-1.836, 1.184, 22.588], [-1.805, 4.035, 22.553], [-6.41, 4.055, 22.594], [-4.105, 2.629, 22.596], [-8.638, 2.574, 22.55], [-4.086, 5.476, 22.555], [-8.657, 5.532, 22.568]]}}], "notes_on_the_results": {"notes": ["in cell 1 one or more of the contact's atoms have at least four O neighbours, as in their oxide, which the mixed layer's thickness can miss; the barrier is that of this reacted interface", "in its cell the two crystals have mixed, so the interface isn't abrupt: the barrier there is that of the mixed layer found, and not of the contact's own crystal and face, and the interface energy includes the heat of that reaction, as far as this thin cell and short search let it go", "the search could add or remove atoms at the chemical potentials given, as if from a reservoir, and the interface energy includes what that gained; had the two crystals been their only source, with pure elements left over, the same cells would give 0.95 J/m², or less if those elements reacted in turn", "the valence edge is the highest level on the k-mesh, without spin–orbit coupling, so the gap and the hole barrier may be a little over this method's converged values"]}, "run_times": ["structure search with the learned potential PET-MAD, 2 runs (188 to 230 atoms): 707 to 1,127 s each on 16 vCPUs (AMD EPYC).", "r²SCAN relaxation (188 atoms): 654 s on 16 vCPUs (AMD EPYC).", "r²SCAN single point (188 atoms): 333 s on 60 vCPUs (AMD EPYC)."]}